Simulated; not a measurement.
{"formula": "Fe2Pd4Pt", "space_group": "Immm", "property": "relaxed structure and formation energy", "method": {"name": "r²SCAN", "program": "dft", "known_error": "On magnetic metals in our tests, it missed measured formation enthalpies by 0.08 eV per atom and volumes by 2% on average. Its competing phases and elements may have used any of our builds. Put on one zero, their energies agreed within 0.13 meV per atom in nine of ten, but about one magnetic run in fifty ended in another state."}, "notes": ["A learned potential took the relaxation's first steps, and DFT finished it. No distortion of lower symmetry was looked for, except any that an order of spins or orbitals brings, so the crystal may be unstable against one.", "The values with spin–orbit coupling rest on a further run, with no atom moved and the spins started along c. All the others leave it out.", "The hull is built from a list of measured and predicted phases of these elements, in the same method. Most of those were relaxed by a learned potential and then loosely by DFT, which in a few left the potential's cell as it was.", "In our tests the cohesive energies of 22 transition metals missed by 0.4 eV per atom on average, and a compound carries its elements' errors in proportion.", "The states at the Fermi level are averaged over about 0.1 eV.", "A label such as Pd1 counts that element's sites, in the structure's order.", "The formation energy is relative to ferromagnetic bcc Fe, fcc Pd (ferromagnetic in r²SCAN, unlike the real metal; the moments lower that metal by about 10 meV per Pd atom) and fcc Pt.", "Our list of phases has no other structure of this formula, so none was compared.", "r²SCAN puts the magnetic metals Cr, Fe and Co too low in energy beside many of their compounds, so one that has been made can seem unstable, most of all where that element is among its competing phases. In our tests, the formation energies of CoSb, Co₂P, Zr₂Co, HfCo₂, FeGe, FeSi and Cr₃Si lay about 0.1 to 0.2 eV per atom above measured ones, but those of Pt's alloys with Cr or Fe (CrPt₃, FePt, FePt₃ and Fe₃Pt) lay about as far below.", "r²SCAN can give a metal moments that are too large, or that the real one lacks, and can choose the wrong order."], "values": {"formation_energy_eV_per_atom": -0.097, "energy_above_hull_meV_per_atom": 108, "cohesive_energy_eV_per_atom": 4.58, "band_gap_eV": 0.0, "states_at_fermi_level_per_eV_per_atom": 0.63, "unenhanced_sommerfeld_coefficient_mJ_per_K2_per_mol_of_atoms": 1.49, "density_g_per_cm3": 11.88, "volume_Å3_per_atom": 14.63, "magnetic_order": "antiferromagnetic", "kind_of_order_is_decided_in_this_method": true, "net_moment_μB_per_formula_unit": 0.0, "formation_energy_with_spin_orbit_eV_per_atom": -0.092, "band_gap_with_spin_orbit_eV": 0.0, "states_at_fermi_level_with_spin_orbit_per_eV_per_atom": 0.65, "dimensions_of_bonding": 3, "is_polar": false, "nearest_neighbours_Å": {"Fe–Pd": 2.63, "Fe–Pt": 2.65, "Pd–Pt": 2.67}, "neighbours": {"Fe": "8 Pd (2 at 2.63, 2 at 2.73 and 4 at 2.75 Å), 2 Pt at 2.65 Å and 2 Fe at 2.73 Å [anticuboctahedron]", "Pd1": "2 Pt at 2.67 Å, 5 Pd (2 at 2.73, 2 at 2.75 and 1 at 2.89 Å) and 4 Fe at 2.75 Å", "Pd2": "4 Fe (2 at 2.63 and 2 at 2.73 Å) and 8 Pd (4 at 2.71, 2 at 2.73 and 2 at 2.75 Å) [anticuboctahedron]", "Pt": "4 Fe at 2.65 Å, 4 Pd at 2.67 Å and 2 Pt at 2.73 Å"}, "lowest_mixture_of_other_formulas": [{"formula": "Fe2Pd7", "space_group": "Fmmm", "share_of_atoms": 0.714, "formation_energy_eV_per_atom": -0.157, "structure_is_by_analogy": true}, {"formula": "FePt", "space_group": "P4/mmm", "share_of_atoms": 0.222, "formation_energy_eV_per_atom": -0.341, "structure_is_from": "the Materials Project"}, {"formula": "FePdPt2", "space_group": "P4/mmm", "share_of_atoms": 0.064, "formation_energy_eV_per_atom": -0.261, "structure_is_by_analogy": true}], "energy_above_that_mixture_meV_per_atom": 108}, "structure": {"cell": {"a": 2.734, "b": 4.482, "c": 16.709}, "sites": [["Fe", "4i", 0, 0, 0.136], ["Pd", "4i", 0, 0, 0.4135], ["Pd", "4j", 0.5, 0, 0.2705], ["Pt", "2b", 0, 0.5, 0.5]], "relaxed_in": "r²SCAN", "before_relaxation": {"source": "a calculated one from the Alexandria database", "space_group": "Immm", "cell": {"a": 2.741, "b": 4.532, "c": 16.822}, "sites": [["Fe", "4i", 0, 0, 0.136], ["Pd", "4i", 0, 0, 0.4148], ["Pd", "4j", 0.5, 0, 0.2712], ["Pt", "2b", 0, 0.5, 0.5]]}}, "run_times": {"relaxation_and_ground_state": ["The learned potential PET-OMat, first guess at the structure, which DFT may not use (7 atoms): 7 s on 4 vCPUs (AMD EPYC).", "r²SCAN single point, 9 runs (7 atoms): from 15 s (400 k-points, light settings) to 32 s (400 k-points, spin-polarised, light settings) on 4 vCPUs (Intel Xeon), summing to 3.5 min.", "r²SCAN single point, 11 runs (spin-polarised): from 8 s (14 atoms, 196 k-points, light settings) to 59 s (28 atoms, 192 k-points, light settings) on 16 vCPUs, summing to 3.9 min.", "r²SCAN relaxation, 5 runs (spin-polarised): from 19 s (7 atoms, 392 k-points, 6 steps) to 52 s (14 atoms, 416 k-points, 4 steps) on 16 vCPUs (Intel Xeon), summing to 3.2 min.", "r²SCAN single point with band energies (14 atoms, 416 k-points, bands at 222 k-points, spin-polarised): 41 s on 16 vCPUs (AMD EPYC).", "r²SCAN single point with density of states (14 atoms, 126 k-points, 1,008-point k-mesh for the density of states, spin-polarised): 25 s on 16 vCPUs (AMD EPYC).", "r²SCAN+SOC single point with density of states (14 atoms, 126 k-points, 1,008-point k-mesh for the density of states): 6.0 min on 16 vCPUs (Intel Xeon).", "Together these used 4.0 vCPU-hours."]}}